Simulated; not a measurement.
{"formula": "ZrV2", "space_group": "Fd-3m", "property": "relaxed structure and ground state", "method": {"name": "PBE", "program": "dft", "in_general": "The crystal is relaxed with density functional theory in a plane-wave PAW code, using PBE, a GGA functional, with spin. DFT starts from a learned potential's guess (PET-MAD or PET-OMat) where that lies near the starting structure, and from the starting structure too where the guess goes far. A few collinear magnetic orders are tried wherever a moment survives, and the relaxation keeps the starting symmetry unless such an order lowers it. All this is at 0 K, for perfectly ordered crystals, without zero-point energy, spin–orbit coupling, a Hubbard U or long-range dispersion forces."}, "structure": {"origin_choice": 2, "cell": {"a": 7.352}, "sites": [["Zr", "8a", 0.125, 0.125, 0.125], ["V", "16d", 0.5, 0.5, 0.5]], "relaxed_in": "PBE", "starting_structure": "a measured one from the Crystallography Open Database", "before_relaxation": {"space_group": "Fd-3m", "origin_choice": 2, "cell": {"a": 7.439}, "sites": [["Zr", "8a", 0.125, 0.125, 0.125], ["V", "16d", 0.5, 0.5, 0.5]]}}, "values": {"volume_Å3_per_atom": 16.56, "density_g_per_cm3": 6.45, "formation_energy_eV_per_atom": 0.045, "band_gap_eV": 0.0, "magnetic_order": "none"}, "measured": ["Measured at an unlisted temperature: a = 7.439 Å (Physica Status Solidi, Sectio A: Applied Research 31, 655, 1975; COD 1539828). The relaxed volume is 3.5% smaller."], "notes_on_the_results": {"notes": ["Relaxed ZrV₂: space group Fd-3m, 6 atoms in the primitive cell, 16.56 Å³ per atom, 6.45 g/cm³", "Neighbours: Zr has 12 V at 3.05 Å and 4 Zr at 3.18 Å. V has 6 V at 2.60 Å and 6 Zr at 3.05 Å [icosahedron].", "Formation energy: 0.045 eV per atom, from hcp Zr (space group P6_3/mmc) and bcc V (space group Im-3m).", "Magnetism: no moments. No lower state came from starting with parallel or opposed spins.", "Band gap (PBE): none, so it is a metal. The density of states at the Fermi level, averaged over about 0.1 eV, is 1.99 per eV per atom."]}, "run_times": {"this_calculation": ["PBE single point, 12 runs: from 4 s (6 atoms, 7×7×7 k-mesh, spin-polarised, light settings) to 75 s (12 atoms, 216 k-points, spin-polarised, light settings) on 4 vCPUs, summing to 3.5 min.", "PBE relaxation (6 atoms, 7×7×7 k-mesh, 4 steps): 7 s on 4 vCPUs (Intel Xeon).", "PBE single point with band energies (6 atoms, 432 k-points, bands at 96 k-points): 12 s on 4 vCPUs (Intel Xeon).", "Together these used 15 vCPU-minutes."]}}